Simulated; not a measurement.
{"formula": "Sr2MgWO6", "space_group": "I4/m", "property": "band gap's change with temperature", "method": {"name": "the non-adiabatic theory of Allen, Heine and Cardona, with r²SCAN's electrons and harmonic phonons from displaced atoms in a supercell, and a learned potential's thermal expansion", "program": "VASP 6.6.1, with our DFT code for the Born charges, the electronic permittivity and the expansion's effect on the gap; UPET 0.3.1 for the learned potentials; phonopy 4.13.0 to test the phonons; and our own scripts for the force constants, the longest polar waves, Fröhlich's estimate and the expansion", "known_error": "In our tests on tetrahedral group IV, III–V and II–VI semiconductors, 12 slopes near 300 K were typically 12% off measurement, mostly too gentle, and 15 zero-point shifts 40% off (most against the values in Miglio et al., arXiv:2011.12765), mostly too large in size, but other crystals may err far more: in LiH the method missed nearly all of the gap's measured fall from 0 to 300 K."}, "notes": ["Each shift, and each change of the cell, is from the static crystal, whose atoms are at rest. A band edge's shift is positive upward in energy. The edges' wave vectors are the ground state's, and a real or warm crystal may order its valleys otherwise. Excitons, spin–orbit coupling and the phonons' anharmonicity are left out.", "The thermal expansion is by the quasi-harmonic approximation to first order, in the learned potential PET-OMAD, on a structure that the potential relaxed and DFT didn't. Its strains are put on the cell that is given, and DFT gives their effect on the gap.", "Such potentials' expansions are typically 10 to 20% off measurement, and sometimes far more, and they often err on which axis expands more.", "The phonons were calculated in one supercell, of 160 atoms and with one wave vector for its electrons, and interpolated to a mesh of 16×16×16, with a correction for longer polar waves.", "A broadening of the levels by 20 meV leaves the polar phonons' part of the slope unsure by about 20%, and usually too steep.", "With W, spin–orbit coupling can change an edge and its shift.", "Fröhlich's binding, αħω, is what the field of the polar phonons alone would give a carrier at its band edge, and is only for comparison. Its mass is the square of the mean of √m over directions and over the edge's bands, a polar phonon's energy from the edge.", "A band edge's k is in the reciprocal vectors of the cell that is given.", "The gap at 300 K is the ground state's gap without spin–orbit coupling plus the shift, so it has that gap's error.", "The remaining notes are on the crystal's structure and ground state.", "In a wide-gap oxide of Ti, V, Nb, Ta, Mo or W, the gap in r²SCAN is typically 0 to 15% below the measured edge of absorption, by our tests."], "caution": "Some of these results are doubtful; see the notes after them.", "structure": {"cell": {"a": 5.57, "c": 7.971}, "sites": [["Sr", "4d", 0, 0.5, 0.25], ["Mg", "2a", 0, 0, 0], ["W", "2b", 0, 0, 0.5], ["O", "4e", 0, 0, 0.259], ["O", "8h", 0.2238, 0.2946, 0]], "relaxed_in": "r²SCAN", "starting_structure": "a calculated one from the Materials Project"}, "values": {"slope_at_300_K_meV_per_K": -0.66, "zero_point_shift_meV": -553, "shift_at_300_K_meV": -660, "change_from_0_to_300_K_meV": -107, "band_gap_at_300_K_in_r²SCAN_eV": 2.79, "by_vibrations_at_a_fixed_lattice": {"slope_at_300_K_meV_per_K": -0.59, "zero_point_shift_meV": -539, "shift_at_300_K_meV": -631}, "by_thermal_expansion": {"slope_at_300_K_meV_per_K": -0.07, "zero_point_shift_meV": -14, "shift_at_300_K_meV": -29}, "valence_edge_at_a_fixed_lattice": {"at": "a point near k = (0.17, 0.17, 0)", "slope_at_300_K_meV_per_K": 0.3, "zero_point_shift_meV": 289, "shift_at_300_K_meV": 332}, "conduction_edge_at_a_fixed_lattice": {"at": "the zone-boundary point k = (0.5, 0.5, 0)", "slope_at_300_K_meV_per_K": -0.29, "zero_point_shift_meV": -250, "shift_at_300_K_meV": -299}, "frohlich_coupling": {"hole": 4.9, "electron": 3.6}, "frohlich_binding_meV": {"hole": 331, "electron": 243}, "frohlich_mass_m_e": {"hole": 2.9, "electron": 1.6}, "mean_electronic_permittivity": 4.1, "mean_static_permittivity": 19.7, "mean_polar_phonon_meV": 68, "mean_phonon_meV": 42, "rms_displacement_along_one_axis_pm": {"O": {"0 K": 5.9, "300 K": 9.1}, "Mg": {"0 K": 4.7, "300 K": 6.5}, "Sr": {"0 K": 4.1, "300 K": 8.4}, "W": {"0 K": 2.6, "300 K": 5.3}}, "volume_change_in_a_learned_potential_percent": {"0 K": 0.81, "300 K": 1.48}, "axes_change_at_300_K_in_a_learned_potential_percent": {"a": 0.7, "c": 0.07}}, "measured": ["Measured: band gap 3.6 eV (powder, diffuse reflectance).", "Measured: optical gap 3.6 eV (at room temperature, from the onset of optical absorption)."], "ground_state": {"method": "r²SCAN", "program": "our DFT code", "energy_above_hull_meV_per_atom": 0, "band_gap_eV": 3.45, "band_gap_with_spin_orbit_eV": 3.43, "magnetic_order": "none"}, "notes_on_the_results": {"notes": ["Relaxed again for the vibrations, in the same cell, the atoms move by up to 0.01 Å.", "A second learned potential, PET-OMat, gives its own expansion, likewise of a structure that it relaxed, which moves the gap by −13 meV at 0 K and −28 meV at 300 K, with a slope of −0.067 meV/K.", "Halving that mesh moves the shifts at 0 and 300 K by 6 and 6 meV, and the slope by 0.02 meV/K.", "Another valley lies close to the valence edge, and may shift differently.", "In a first supercell, of 80 atoms, a phonon branch came out imaginary or nearly so between the calculated wave vectors, so the run was repeated in one of 160 atoms, whose result this is.", "In the first supercell the gap's shifts at a fixed lattice, at 0 and 300 K, were −538 and −617 meV, with a slope of −0.556 meV/K, and may be far off.", "In VASP's runs for the vibrations, the gap between the wave vectors of the ground state's edges is 3.42 eV before any shift."]}, "run_times": {"this_property": ["Our DFT code, r²SCAN single point, 8 runs (10 atoms): from 5 s (4×4×4 k-mesh) to 9 s (300 k-points) on 4 vCPUs (AMD EPYC), summing to 62 s.", "Our DFT code, r²SCAN DFPT permittivity and Born charges with their ground state (10 atoms, 4×4×4 k-mesh, further k-points of its own for the field's response): 18 s on 4 vCPUs (AMD EPYC).", "The learned potential PET-OMAD, relaxation, and quasi-harmonic phonons in supercells (10-atom unit cell): 61 s on 4 vCPUs (Intel Xeon).", "Our DFT code, r²SCAN single point with band energies, 12 runs (10 atoms, 4×4×4 k-mesh): from 4 s (bands at 1 k-point) to 9 s (bands at 45 k-points) on 4 vCPUs (AMD EPYC), summing to 85 s.", "The learned potential PET-MAD, relaxation, and quasi-harmonic phonons in supercells (10-atom unit cell): 79 s on 4 vCPUs (Intel Xeon).", "The learned potential PET-OMat, relaxation, and quasi-harmonic phonons in supercells (10-atom unit cell): 48 s on 4 vCPUs (Intel Xeon).", "Our DFT code, r²SCAN single point with band energies (10 atoms, 4×4×4 k-mesh, bands at 1 k-point): 7 s on 4 vCPUs (AMD EPYC)."]}}